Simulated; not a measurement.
{"formula": "Mg2MnAu8", "space_group": "C2/m", "property": "orbital make-up of the electronic states", "method": {"name": "r²SCAN, with Löwdin's projections of the states", "program": "our DFT code", "known_error": "In our tests on 61 crystals, our DFT code and VASP agreed within 0.05 eV on a centre and 1 point on a share nine times in ten, but another choice of orbitals often changes a share by 10 to 60% of itself, and typically moves a centre by 0.1 eV, or by 0.3 for an early metal's d and 0.7 for a metal's p."}, "notes": ["Our DFT code projects the states on free atoms' orbitals, made orthogonal by Löwdin's method, and our own script averages over energy, so counts and shares are approximate.", "A shell's centre is the mean energy of the middle 80% of its filled states, over all its element's atoms, and its marks are the means around their 10% and 90% points. Its count includes its share of the bonds, so a formally empty shell has one too.", "Energies are from the Fermi level, and states are counted down to −12 eV. A shell may have gaps between its marks, so its centre is a mean and needn't be a level. Weight in a distant band can pull a mark far out, and the centre too.", "Densities of states are of both spins, and are converged to about 5%, except beside narrow peaks and in dips. Those at the Fermi level are averaged over about 0.1 eV, so beside a steep edge they take in its tail.", "These states are calculated without spin–orbit coupling, which would split Au 5d.", "The remaining notes are on the crystal's structure and ground state.", "r²SCAN can give a metal moments that are too large, or that the real one lacks, and can choose the wrong order."], "caution": "Some of these results are doubtful; see the notes after them.", "structure": {"cell": {"a": 14.681, "b": 4.109, "c": 6.571, "beta": 107.03}, "sites": [["Mg", "4i", 0.2792, 0, 0.3467], ["Mn", "2a", 0, 0, 0], ["Au", "4i", 0.099, 0, 0.4477], ["Au", "4i", 0.1773, 0, 0.9086], ["Au", "4i", 0.3582, 0, 0.8098], ["Au", "4i", 0.4592, 0, 0.2693]], "relaxed_in": "r²SCAN", "starting_structure": "a calculated one from the Alexandria database"}, "values": {"filled_shells": {"Mn 3d": {"electrons_per_atom": 5.4, "centre_eV": -3.59, "lower_mark_eV": -5.6, "upper_mark_eV": -2.1}, "Au 5d": {"electrons_per_atom": 9.8, "centre_eV": -4.74, "lower_mark_eV": -6.5, "upper_mark_eV": -2.9}}, "states_at_the_fermi_level_per_eV_per_atom": 0.26, "mean_states_per_eV_per_atom_in_ranges_from_the_fermi_level": {"−1.5 to 0 eV": 0.28, "−0.3 to 0 eV": 0.27, "0 to 0.3 eV": 0.27, "0 to 1.5 eV": 0.31}, "shares_at_the_fermi_level_percent": {"Au 5d": 17, "Mn 3d": 8, "the rest": 75}, "states_at_the_fermi_level_per_eV_per_atom_of_its_element": {"Mn 3d": 0.24, "Au 5d": 0.06}}, "ground_state": {"method": "r²SCAN", "program": "our DFT code", "energy_above_hull_meV_per_atom": 31, "magnetic_order": "ferromagnetic", "kind_of_order_is_decided_in_this_method": false}, "notes_on_the_results": {"notes": ["Within 1.5 eV of the Fermi level the density of states, per eV and atom and averaged over about 0.1 eV, is highest (0.46) at the upper end of that range. Within 1.5 eV of the Fermi level it is lowest (0.25) at +0.65 eV.", "The rest of the states lies in shells that aren't named, such as most elements' outer s, or in no orbital, as between the atoms. At the Fermi level it is so large that the named shells are a poor description. Most metals' empty p shells aren't projected on, so their neighbours' counts and shares take in part of that weight.", "The remaining notes are on the crystal's structure and ground state.", "The crystal's relaxation began in space group Immm with 11 atoms in the primitive cell, and didn't keep that symmetry.", "The magnetic order is undecided, since an order that lay near or below parallel spins in rougher runs has no final run on this structure."]}, "run_times": {"this_property": ["Our DFT code, r²SCAN single point with density of states (22 atoms, 243 k-points, 1,734-point k-mesh for the density of states, spin-polarised): 8.8 min on 16 vCPUs (Intel Xeon)."]}}